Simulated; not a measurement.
{"series": "Guests making the same hops into vacancies of amorphous Ta₄N, in which only the guest changes", "guest": "La", "host": "amorphous Ta₄N", "what": "One La atom on a site of Ta, hopping into a vacancy of that site's element beside it. A real glass needn't diffuse by vacancies, which can close up, above all when it's warm.", "method": "Plane-wave PAW DFT in our DFT code, in neutral cells at the host's own lattice, with a Gaussian smearing of 0.1 eV and no vibrational terms. r²SCAN relaxed the atoms to about 0.025 eV/Å, and ran climbing-image elastic bands to 0.06, at the one k-point (¼, ¼, ¼) and without the program's default test that a top has only one unstable direction. Its energies are single points with a search for lower electronic states, on a shifted 2×2×2 mesh, with a smooth cutoff centred on 510 eV, and are extrapolated to no smearing. PBEsol and RPBE have the same structures, scaled to the host's volume in that functional, with no relaxation or search of their own, so a very low barrier can come out negative. They start from r²SCAN's state, or for a foreign guest from V to Ni afresh, with a moment on it.", "search": "The learned potential PET-MAD-S 1.6 tried 24 random vacancies, each with up to three of its nearest like atoms. 21 stayed open at both ends of a hop with a barrier, and each took its easiest such hop. r²SCAN ran 12 of them for the host's own atom, and these are among those that it confirmed. So they aren't a fair sample of all its sites, and probably favour that atom over a guest. A guest starts from that atom's band. The potential also relaxed three bowed paths for it, and r²SCAN ran the lowest that went another way, if that was about as low. Other neighbours' hops, and the vacancy's way back round the guest, weren't tried.", "definitions": "The substitution energy is that of exchanging a host atom for the guest, with both elements as reservoirs. It and the binding count from any lower state to which the host relaxed once its atom was put back (host_settled_by_eV). A vacancy's formation energy is against its own element too. The binding is positive where the guest makes the vacancy cheaper to form. The barrier is the path's top over its start. The activation over the host's own atom is the guest's barrier, less that atom's on the same hop and less the binding. An element's reference is its crystal, relaxed in each functional: double hexagonal close-packed La; body-centred cubic Ta. A rate is (kT/h) exp(−barrier/kT), with that prefactor assumed, for a guest that is already at the start. It ignores the hop back, and so is no rate of diffusion. Neighbours lie within 0.45 Å of the sum of the two covalent radii. Charges and volumes are Bader's, and are null where the program warned of unstable basins at or beside the guest, and for Be, whose charges proved erratic. Moments are Hirshfeld's, and in a host that is otherwise no magnet a small one on the cell alone may be an artefact. atoms_near lists those within 3.6 Å of the guest, by their x, y and z from it in Å. band is at the one k-point, and gives each image's distance of the guest from its start in Å, and its energy in eV. Of the other bands, an unfinished one was usually stopped as too high, so its top is no saddle, and one to no well ends under 0.05 eV below its top. band's_warnings are the program's own codes. estimated_change_at_a_relaxed_volume_eV comes from the pressures and the bulk modulus, and isn't included in any value.", "lab_check": "This sort of host hasn't been checked. In metallic glasses, changes between guests in the main method's mean activation over the host's own atom missed those in measured activation energies of diffusion by 105% of their size.", "known_errors": "Sites differ, and one guest's barriers in one host scatter by a median 60% of their mean. A missed path leaves a barrier too high. Twice as many bowed paths from another seed moved 48 barriers by a mean of 0.000 eV (0.0% of their mean size). Going from the one k-point to the mesh moved 1309 barriers of voids and vacancies by a mean of 0.05 eV (5% of their mean size), and a 3×3×3 mesh then moved 16 voids' barriers by a mean of 0.02 eV (1% of their mean size). VASP's r²SCAN, on the same structures, differed from 23 barriers by a mean of 0.005 eV (0.5% of their mean size). The test of a top's order left 13 voids' barriers unchanged, 12 of them in metallic glasses. Three more, in trial cells of nitrides, gave no comparison, as the repeat found a lower start. No larger cell was tried.", "the_host": {"cells": "3 periodic cells with no surface, chosen from four or five for a low energy and no strong Bragg peak, though so small a cell can be partly ordered or demixed. Learned potentials quenched them from the melt (NEP89, under 1 GPa, at about 200 K/ps; PET-MAD-S 1.6 at about 300 K/ps), with springs to keep hot anions from pairing. The learned PET-MAD-S 1.6 annealed each briefly and kept whichever of 650 or more local disturbances, swaps of unlike atoms among them, lowered it, and r²SCAN relaxed it to about zero stress. Such a glass can still settle further, and a deposited film can be more porous, less pure or crystalline.", "atoms_in_a_cell": {"N": 20, "Ta": 80}, "in_r²SCAN_without_spin": {"density_g_cm3": 15.5, "one_cell's_rough_bulk_modulus_GPa": 220, "states_at_the_Fermi_level_per_eV_and_atom": 0.56, "mean_Bader_charges_e": {"N": -1.79, "Ta": 0.45}}}, "over_the_hops": {"on_Ta_sites": {"substitution_energy_eV": {"count": 4, "mean": {"r²SCAN": 2.42, "PBEsol": 2.17, "RPBE": 2.28}, "r²SCAN's_range": [1.72, 4.15], "r²SCAN's_standard_error": 0.58, "methods'_agreement_beyond_0.05_eV": {"on_each_member's_sign": {"agree": 4, "disagree": 0}, "on_each_pair's_order": {"agree": 6, "disagree": 0}}}, "binding_to_the_vacancy_eV": {"count": 1, "mean": {"r²SCAN": -0.07, "PBEsol": -0.1, "RPBE": 0.0}, "methods'_agreement_beyond_0.05_eV": {"on_each_member's_sign": {"agree": 0, "disagree": 0, "too_close_to_tell": 1}}}, "barrier_eV": {"count": 1, "mean": {"r²SCAN": 0.05, "PBEsol": 0.11, "RPBE": 0.12}, "methods'_agreement_beyond_0.05_eV": {"on_each_member's_sign": {"agree": 1, "disagree": 0}}}, "activation_over_the_host's_own_atom_eV": {"count": 1, "mean": {"r²SCAN": -1.44, "PBEsol": -1.26, "RPBE": -1.39}, "methods'_agreement_beyond_0.05_eV": {"on_each_member's_sign": {"agree": 1, "disagree": 0}}}}}, "hops": [{"hop": 1, "cell": 1, "between_sites_of": "Ta", "barrier_eV": {"r²SCAN": 0.05, "PBEsol": 0.11, "RPBE": 0.12}, "end_over_start_eV": {"r²SCAN": -0.77, "PBEsol": -0.76, "RPBE": -0.71}, "substitution_energy_eV": {"r²SCAN": 1.72, "PBEsol": 1.44, "RPBE": 1.56}, "binding_to_the_vacancy_eV": {"r²SCAN": -0.07, "PBEsol": -0.1, "RPBE": 0.0}, "activation_over_the_host's_own_atom_eV": {"r²SCAN": -1.44, "PBEsol": -1.26, "RPBE": -1.39}, "barrier_of_the_host's_own_atom_eV": {"r²SCAN": 1.56, "PBEsol": 1.47, "RPBE": 1.51}, "vacancy's_formation_energy_with_no_guest_eV": {"r²SCAN": 3.41, "PBEsol": 3.53, "RPBE": 2.99}, "log10_of_the_hop's_rate_per_s": {"100 °C": {"r²SCAN": 12.2, "PBEsol": 11.5, "RPBE": 11.2, "spread": 1.0}, "400 °C": {"r²SCAN": 12.8, "PBEsol": 12.3, "RPBE": 12.2, "spread": 0.6}}, "in_r²SCAN": {"with_no_vacancy": {"distance_from_the_site_Å": 0.4, "neighbours": {"N": {"count": 2, "shortest_Å": 2.5, "mean_Å": 2.58}, "Ta": {"count": 13, "shortest_Å": 2.85, "mean_Å": 3.23}}, "charge_e": 0.89, "volume_Å³": 19.8, "moment_μB": 0.0}, "at_the_start": {"neighbours": {"N": {"count": 2, "shortest_Å": 2.36, "mean_Å": 2.43}, "Ta": {"count": 12, "shortest_Å": 2.93, "mean_Å": 3.25}}, "charge_e": 1.12, "volume_Å³": 19.8, "moment_μB": 0.0, "atoms_near": "N -1.99 1.11 -0.62; N -0.34 -0.83 -2.32; Ta 1.39 2.49 0.67; Ta 2.07 -2.05 0.44; Ta 2.95 0.72 -0.86; Ta -2.40 -0.52 -2.00; Ta -0.39 1.52 2.75; Ta -3.00 0.40 1.10; Ta -1.45 2.92 0.52; Ta 0.06 -1.86 2.77; Ta -0.44 -2.83 -1.74; Ta 1.75 -1.17 -2.65; Ta -1.34 -3.07 0.91; N 1.93 1.00 -2.72; Ta 2.74 0.21 2.20"}, "at_the_top": {"neighbours": {"N": {"count": 3, "shortest_Å": 2.29, "mean_Å": 2.55}, "Ta": {"count": 14, "shortest_Å": 2.78, "mean_Å": 3.44}}, "charge_e": 1.26, "volume_Å³": 19.5, "moment_μB": 0.0, "atoms_near": "N -2.15 0.73 -0.24; N -0.46 -1.26 -1.98; Ta 1.26 2.19 1.16; Ta 2.87 0.37 -0.47; N 1.77 0.60 -2.30; Ta -2.54 -0.96 -1.58; Ta 1.90 -2.40 0.79; Ta -1.65 2.60 0.95; Ta 1.68 -1.59 -2.31; Ta -0.58 1.08 3.12; Ta -3.08 -0.01 1.46; Ta -0.50 -3.22 -1.36"}, "moving_most_across_the_top": "the guest", "at_the_end": {"neighbours": {"N": {"count": 3, "shortest_Å": 2.35, "mean_Å": 2.39}, "Ta": {"count": 13, "shortest_Å": 3.12, "mean_Å": 3.34}}, "charge_e": 1.35, "volume_Å³": 19.0, "moment_μB": 0.0}, "jump_Å": 2.37, "neighbours_left_behind": 7, "other_atoms_that_moved_over_1_Å": [], "band": [[0.0, 0.0], [0.6, 0.11], [0.8, 0.07], [1.3, 0.01], [1.7, -0.1], [2.1, -0.44], [2.4, -0.64]], "moved_with_spin": false, "rise_in_the_cell's_pressure_from_start_to_top_GPa": -0.25, "estimated_change_at_a_relaxed_volume_eV": {"barrier": 0.02}}}, {"hop": 2, "cell": 1, "between_sites_of": "Ta", "no_barrier": "From both sites the guest relaxed to within 1 Å of one place, so it makes no hop between them.", "no_binding": "The guest's places with and without the vacancy are 1.2 Å apart, so the difference between two sites might count as binding.", "doubts": ["At the start, the guest lies over 1 Å from its place in the hop of the host's own atom."], "substitution_energy_eV": {"r²SCAN": 1.93, "PBEsol": 1.76, "RPBE": 1.87}, "barrier_of_the_host's_own_atom_eV": {"r²SCAN": 0.37, "PBEsol": 0.37, "RPBE": 0.33}, "vacancy's_formation_energy_with_no_guest_eV": {"r²SCAN": 1.6, "PBEsol": 1.64, "RPBE": 1.47}, "in_r²SCAN": {"with_no_vacancy": {"distance_from_the_site_Å": 0.5, "neighbours": {"N": {"count": 2, "shortest_Å": 2.56, "mean_Å": 2.57}, "Ta": {"count": 15, "shortest_Å": 2.71, "mean_Å": 3.37}}, "charge_e": 0.72, "volume_Å³": 19.9, "moment_μB": 0.0}, "at_the_start": {"neighbours": {"N": {"count": 2, "shortest_Å": 2.49, "mean_Å": 2.71}, "Ta": {"count": 16, "shortest_Å": 2.95, "mean_Å": 3.49}}, "charge_e": 1.14, "volume_Å³": 20.6, "moment_μB": 0.0, "atoms_near": "N -2.07 0.36 -1.33; N 0.37 2.34 -1.73; Ta -2.28 -1.68 -0.83; Ta 0.75 2.99 0.46; Ta 2.85 0.95 0.87; Ta 0.70 1.22 2.86; Ta -0.54 -3.01 0.93; Ta 2.78 -1.31 -1.03; Ta 1.78 -1.46 2.29; Ta -1.72 2.41 -1.62; Ta -3.25 0.84 0.41; Ta 2.31 1.69 -2.07; Ta -0.08 -2.41 -2.60"}}}, {"hop": 3, "cell": 2, "between_sites_of": "Ta", "no_barrier": "From both sites the guest relaxed to within 1 Å of one place, so it makes no hop between them.", "no_binding": "The guest's places with and without the vacancy are 2.3 Å apart, so the difference between two sites would count as binding.", "doubts": ["At the start, the guest lies over 1 Å from its place in the hop of the host's own atom."], "substitution_energy_eV": {"r²SCAN": 1.87, "PBEsol": 1.66, "RPBE": 1.77}, "barrier_of_the_host's_own_atom_eV": {"r²SCAN": 0.56, "PBEsol": 0.56, "RPBE": 0.53}, "vacancy's_formation_energy_with_no_guest_eV": {"PBEsol": 4.45, "RPBE": 4.03}, "in_r²SCAN": {"with_no_vacancy": {"distance_from_the_site_Å": 0.2, "neighbours": {"N": {"count": 2, "shortest_Å": 2.41, "mean_Å": 2.56}, "Ta": {"count": 14, "shortest_Å": 2.82, "mean_Å": 3.34}}, "charge_e": 0.6, "volume_Å³": 20.1, "moment_μB": 0.0}, "at_the_start": {"neighbours": {"N": {"count": 2, "shortest_Å": 2.42, "mean_Å": 2.61}, "Ta": {"count": 14, "shortest_Å": 2.87, "mean_Å": 3.4}}, "charge_e": 0.88, "volume_Å³": 21.1, "moment_μB": 0.0, "atoms_near": "N 0.57 -2.35 0.03; N 1.63 -0.58 -2.21; Ta 2.39 1.27 0.96; Ta -2.45 1.48 -0.31; Ta 0.13 2.90 -0.32; Ta 2.37 -1.70 1.12; Ta -0.63 -2.13 2.20; Ta -2.41 -0.72 -1.99; N 1.47 1.15 2.77; Ta -1.03 1.71 -2.71; Ta -1.24 -3.08 -0.84; Ta 1.88 1.62 -2.41"}}}, {"hop": 4, "cell": 3, "between_sites_of": "Ta", "no_barrier": "From both sites the guest relaxed to within 1 Å of one place, so it makes no hop between them.", "no_binding": "The guest's places with and without the vacancy are 1.9 Å apart, so the difference between two sites would count as binding.", "doubts": ["At the start, the guest lies over 1 Å from its place in the hop of the host's own atom."], "substitution_energy_eV": {"r²SCAN": 4.15, "PBEsol": 3.83, "RPBE": 3.91}, "barrier_of_the_host's_own_atom_eV": {"r²SCAN": 0.63, "PBEsol": 0.56, "RPBE": 0.64}, "vacancy's_formation_energy_with_no_guest_eV": {"r²SCAN": 2.87, "PBEsol": 2.98, "RPBE": 2.57}, "in_r²SCAN": {"with_no_vacancy": {"distance_from_the_site_Å": 0.5, "neighbours": {"N": {"count": 2, "shortest_Å": 2.33, "mean_Å": 2.34}, "Ta": {"count": 13, "shortest_Å": 2.6, "mean_Å": 3.28}}, "charge_e": 0.38, "volume_Å³": 19.7, "moment_μB": 0.0}, "at_the_start": {"neighbours": {"N": {"count": 4, "shortest_Å": 2.33, "mean_Å": 2.77}, "Ta": {"count": 14, "shortest_Å": 3.0, "mean_Å": 3.45}}, "charge_e": 1.3, "volume_Å³": 20.0, "moment_μB": 0.0, "atoms_near": "N 0.68 -2.17 0.48; N -0.57 1.49 -2.05; N -2.94 -0.57 -0.16; Ta -1.57 -2.51 0.48; Ta -0.89 2.87 -0.54; N -1.40 0.52 2.76; Ta -0.70 -0.23 -3.18; Ta -0.12 2.23 2.39; Ta 2.00 2.67 0.09; Ta 1.65 -1.86 -2.25; Ta -2.92 0.90 1.40; Ta 2.37 0.63 2.35; Ta 2.87 -1.83 0.60; Ta 1.50 1.96 -2.55; Ta 0.89 -2.21 2.68"}}}], "run_times": ["r²SCAN relaxations and elastic bands in our DFT code, for a hop into a vacancy, 7 runs (99 atoms): 21 to 48 s each on one H100.", "searches for lower electronic states, and single points in r²SCAN, PBEsol and RPBE, in our DFT code, 6 runs (99 to 100 atoms): 51 to 147 s each on one H200.", "a search for paths on the learned potential PET-MAD-S 1.6, 4 runs (99 atoms): 29 to 323 s each on 4 vCPUs (AMD EPYC).", "searches for lower electronic states, and single points in r²SCAN, PBEsol and RPBE, in our DFT code, 9 runs (99 to 100 atoms): 52 to 155 s each on one H100.", "r²SCAN relaxations in our DFT code, of a guest on the host's site, 4 runs (100 atoms): 484 to 1,482 s each on 8 vCPUs (AMD EPYC 9755, Intel Xeon).", "r²SCAN relaxations and elastic bands in our DFT code, for a hop into a vacancy (99 atoms): 36 s on one H200.", "r²SCAN relaxation of an element's crystal in our DFT code, 2 runs (1 to 4 atoms): 11 to 338 s each on 8 vCPUs (AMD EPYC).", "PBEsol relaxation of an element's crystal in our DFT code, 2 runs (1 to 4 atoms): 8 to 19 s each on 8 vCPUs (AMD EPYC).", "RPBE relaxation of an element's crystal in our DFT code, 2 runs (1 to 4 atoms): 9 to 20 s each on 8 vCPUs (AMD EPYC)."]}